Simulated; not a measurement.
{"formula": "CuAu3", "space_group": "I4/mmm", "property": "Bader charges", "method": {"name": "r²SCAN, with Bader's analysis of the density", "program": "our DFT code", "known_error": "In our tests on over 100 crystals, our DFT code's and VASP's mean charges of an element differed by 0.01 e in the median, and by about 0.3 e at most, in perchlorates, where our DFT code's match a calculation with all the electrons."}, "notes": ["A Bader charge is not an oxidation state: in a salt it's usually smaller, and in an alloy it also counts how the atoms share the space.", "Our own script averages the atoms' charges, and gives any maximum of the density on a bond between two like atoms of a non-metal or metalloid to those atoms.", "Electrons between the atoms, as in an electride, count as an atom's unless the density has a maximum there.", "The values leave out spin–orbit coupling."], "caution": "The crystal's structure or ground state is in some doubt; see the notes after the results.", "values": {"mean_charges_e": {"Cu": 0.43, "Au": -0.14}, "mean_basin_volumes_Å3": {"Cu": 11.4, "Au": 17.7}}, "structure": {"cell": {"a": 3.987, "c": 16.252}, "sites": [["Cu", "4e", 0, 0, 0.1265], ["Au", "4c", 0, 0.5, 0], ["Au", "4d", 0, 0.5, 0.25], ["Au", "4e", 0, 0, 0.3755]], "relaxed_in": "r²SCAN", "starting_structure": "a calculated one from the Alexandria database"}, "ground_state": {"method": "r²SCAN", "program": "our DFT code", "energy_above_hull_meV_per_atom": 17, "magnetic_order": "none"}, "notes_on_the_results": {"notes": ["The remaining notes are on the crystal's structure and ground state.", "Another structure of this formula, one from Alexandria in space group P4/mmm, lies 14 meV per atom below the crystal."]}, "run_times": {"this_property": ["Our DFT code, r²SCAN single point with Bader charges (8 atoms, 675 k-points): 27 s on 4 vCPUs (Intel Xeon)."]}}